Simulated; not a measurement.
{"formula": "Sr3Au4As2", "space_group": "C2/m", "property": "Bader charges", "method": {"name": "r²SCAN+rVV10, with Bader's analysis of the density", "program": "our DFT code", "known_error": "In our tests on over 100 crystals, our DFT code's and VASP's mean charges of an element differed by 0.01 e in the median, and by about 0.3 e at most, in perchlorates, where our DFT code's match a calculation with all the electrons."}, "notes": ["A Bader charge is not an oxidation state: in a salt it's usually smaller, and in an alloy it also counts how the atoms share the space.", "Our own script averages the atoms' charges, and gives any maximum of the density on a bond between two like atoms of a non-metal or metalloid to those atoms.", "Electrons between the atoms, as in an electride, count as an atom's unless the density has a maximum there.", "The values leave out spin–orbit coupling."], "values": {"mean_charges_e": {"Sr": 1.47, "Au": -0.73, "As": -0.75}, "mean_basin_volumes_Å3": {"Sr": 18.5, "Au": 27.8, "As": 26.8}}, "structure": {"cell": {"a": 11.4, "b": 4.518, "c": 8.96, "beta": 107.21}, "sites": [["Sr", "2a", 0, 0, 0], ["Sr", "4i", 0.3337, 0, 0.3379], ["Au", "4i", 0.0538, 0, 0.381], ["Au", "4i", 0.2799, 0, 0.9352], ["As", "4i", 0.393, 0, 0.7209]], "relaxed_in": "r²SCAN+rVV10", "starting_structure": "a calculated one from the Alexandria database"}, "ground_state": {"method": "r²SCAN+rVV10", "program": "our DFT code", "energy_above_hull_meV_per_atom": 25, "magnetic_order": "none"}, "run_times": {"this_property": ["Our DFT code, r²SCAN+rVV10 single point with Bader charges (9 atoms, 480 k-points): 18 s on 16 vCPUs (AMD EPYC)."]}}